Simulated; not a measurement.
{"formula": "Ag2MgAlSe4", "space_group": "I-4", "property": "relaxed structure and formation energy", "method": {"name": "r²SCAN+rVV10", "program": "dft"}, "notes": ["A learned potential took the relaxation's first steps, and DFT finished it. No distortion of lower symmetry was looked for, except any that an order of spins or orbitals brings, so the crystal may be unstable against one.", "The hull is built from a list of measured and predicted phases of these elements, in the same method. Most of those were relaxed by a learned potential and then loosely by DFT, which in a few left the potential's cell as it was.", "In our tests the cohesive energies of 22 transition metals missed by 0.4 eV per atom on average, and a compound carries its elements' errors in proportion.", "The states at the Fermi level are averaged over about 0.1 eV.", "A label such as Ag1 counts that element's sites, in the structure's order.", "The formation energy is relative to fcc Ag, hcp Mg, fcc Al and trigonal Se.", "Our list of phases has no other structure of this formula, so none was compared."], "values": {"formation_energy_eV_per_atom": -0.66, "energy_above_hull_meV_per_atom": 92, "cohesive_energy_eV_per_atom": 3.5, "band_gap_eV": 0.0, "states_at_fermi_level_per_eV_per_atom": 0.92, "unenhanced_sommerfeld_coefficient_mJ_per_K2_per_mol_of_atoms": 2.17, "density_g_per_cm3": 4.81, "volume_Å3_per_atom": 25.14, "magnetic_order": "none", "dimensions_of_bonding": 3, "is_polar": false, "nearest_neighbours_Å": {"Al–Se": 2.39, "Mg–Se": 2.56, "Ag–Se": 2.6}, "neighbours": {"Ag1": "4 Se at 2.60 Å [AgSe₄ tetrahedron]", "Ag2": "4 Se at 2.62 Å [AgSe₄ tetrahedron, angles 105 to 119°]", "Mg": "4 Se at 2.56 Å [MgSe₄ tetrahedron]", "Al": "4 Se at 2.39 Å [AlSe₄ tetrahedron]", "Se": "1 Al at 2.39 Å, 1 Mg at 2.56 Å and 2 Ag at 2.60 and 2.62 Å"}, "lowest_mixture_of_other_formulas": [{"formula": "AgAlSe2", "space_group": "I-42d", "share_of_atoms": 0.5, "formation_energy_eV_per_atom": -0.712, "structure_is_from": "the Materials Project"}, {"formula": "Ag2Se", "space_group": "P2_12_12_1", "share_of_atoms": 0.188, "formation_energy_eV_per_atom": -0.125, "structure_is_from": "the Materials Project"}, {"formula": "MgSe2", "space_group": "Pa-3", "share_of_atoms": 0.188, "formation_energy_eV_per_atom": -1.004, "structure_is_from": "the Materials Project"}, {"formula": "MgSe", "space_group": "Fm-3m", "share_of_atoms": 0.125, "formation_energy_eV_per_atom": -1.473, "structure_is_from": "the Materials Project"}], "energy_above_that_mixture_meV_per_atom": 92}, "structure": {"cell": {"a": 5.988, "c": 11.219}, "sites": [["Ag", "2a", 0, 0, 0], ["Ag", "2c", 0, 0.5, 0.25], ["Mg", "2b", 0, 0, 0.5], ["Al", "2d", 0, 0.5, 0.75], ["Se", "8g", 0.2302, 0.2635, 0.6308]], "relaxed_in": "r²SCAN+rVV10", "before_relaxation": {"source": "a calculated one from the Alexandria database", "space_group": "I-4", "cell": {"a": 6.024, "c": 11.558}, "sites": [["Ag", "2a", 0, 0, 0], ["Ag", "2c", 0, 0.5, 0.25], ["Mg", "2b", 0, 0, 0.5], ["Al", "2d", 0, 0.5, 0.75], ["Se", "8g", 0.2299, 0.2639, 0.6311]]}}, "notes_on_the_results": {"notes": ["Through its 4 Se, each Ag shares corners with 4 Ag (Ag–Se–Ag 103°), 4 Mg and 4 Al. Through its 4 Se, Mg shares corners with 8 Ag and 4 Al. Through its 4 Se, Al shares corners with 8 Ag and 4 Mg.", "No lower state came from starting with parallel or opposed spins. The relaxation ended with a net 0.24 μB in its cell of 8 atoms, which counts as only a trace, so the final run had no spin."], "on_the_method": {"known_error": "On compounds with a large volume per atom in our tests, it missed measured formation enthalpies by 0.06 eV per atom and volumes by 1.7% on average. Its competing phases and elements may have used any of our builds. Put on one zero, their energies agreed within 0.13 meV per atom in nine of ten, but about one magnetic run in fifty ended in another state."}}, "run_times": {"relaxation_and_ground_state": ["The learned potential PET-MAD, first guess at the structure, which DFT may not use (8 atoms): 11 s on 4 vCPUs (AMD EPYC).", "r²SCAN+rVV10 single point, 8 runs (8 atoms): from 13 s (200 k-points, light settings) to 32 s (200 k-points, spin-polarised, light settings) on 4 vCPUs, summing to 3.0 min.", "r²SCAN+rVV10 single point, 4 runs (16 atoms, spin-polarised, light settings): from 17 s (100 k-points) to 42 s (108 k-points) on 16 vCPUs (AMD EPYC), summing to 2.0 min.", "r²SCAN+rVV10 relaxation, 2 runs (8 atoms, 200 k-points, spin-polarised, 7 steps): 28 to 41 s each on 16 vCPUs (AMD EPYC).", "r²SCAN+rVV10 single point with band energies (8 atoms, 245 k-points, bands at 150 k-points): 12 s on 16 vCPUs (AMD EPYC).", "Together these used 67 vCPU-minutes."]}}